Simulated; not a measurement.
{"material": "amorphous SiO₂/largely crystalline HfO₂ with an oxide layer of 75% V and 25% Mg", "family": "dipole layers between amorphous silica and largely crystalline hafnia", "design": {"dopant": "Mg", "codopant": "V", "share": 75}, "added_cations_1e14_per_cm2": {"Mg": 1.81, "V": 5.44}, "method": "Learned potentials made this structure. NEP89 quenched the two films, and PET-MAD relaxed them, and then, with every mass set to 25 u, melted the middle of the stack at 5000 K, held it at 3200 K for 4.5 ps, cooled it to 1400 K in 9 ps and then to 100 K, and relaxed it. r²SCAN at 500 eV (PAW, Γ point, dipole correction) then relaxed it for up to 12 steps, towards 0.12 eV/Å. Atoms tagged 0 stayed where the potentials put them, and those tagged 2 moved as one body. The undoped stacks' and crystalline oxides' values were calculated beforehand in the DFT code, with the same PAW files. A threshold shift is the vacuum step of a blank, which is the same stack with a layer of HfO₂, less this stack's.", "check_against_measurements": "This method missed its check: for six elements, differences between mean shifts were 0.32 V off, where 0.25 was allowed and predicting no change gives 0.44. That supports a large change's direction, and not its size. The other quantities are unchecked. No measured shift was compared for V.", "limits": "There is no silicon channel, gate metal or fixed charge, and the layer was put at the interface by hand. The potentials have no explicit long-range electrostatics. PET-MAD's energies favour large dipoles more than r²SCAN's do, so it probably exaggerates differences between layers. The slab's free faces can set its gap. The melt's height is fixed by an assumed volume for each oxide, which the added thickness mostly repeats.", "note": "This is one small glass. Its step scatters from glass to glass by 0.6 to 1.2 V, depending on the layer, so only the mean of many is a prediction. A state's shares are as the DFT code divides it among the atoms, and another division would give other shares.", "zero_of_the_shifts": "The blank only adds HfO₂ to HfO₂, which should shift nothing, yet its vacuum step lies 0.26 ± 0.05 V from that of the stack with no layer, for an unknown cause. So the zero of these shifts is unsure by about that much, and those from the blank were mostly more negative than the measured ones. This layer's mean shift is negative from the blank and positive from the stack with no layer, so the calculation doesn't show which way it moves a threshold.", "threshold_shift_of_all_cells_V": {"mean": -0.154, "standard_error": 0.07, "cells": 122, "mean_from_the_stack_with_no_layer": 0.121}, "r2SCAN": {"vacuum_step_hafnia_less_silica_eV": -2.227, "slab_gap_eV": 0.808, "highest_filled_state_shares": {"O": 0.95, "Si": 0.03, "Hf": 0.0, "Mg": 0.02, "V": 0.0}, "lowest_empty_state_shares": {"O": 0.25, "Si": 0.01, "Hf": 0.01, "Mg": 0.0, "V": 0.73}, "threshold_shift_V": 0.283, "largest_force_left_eV_per_angstrom": 0.118, "dopants": {"Mg": {"effective_coordination_number": 3.34, "oxygen_bond_angstrom": 1.934, "share_of_its_oxygens_on_Si": 0.57, "share_of_its_oxygens_on_Hf": 0.14}, "V": {"effective_coordination_number": 3.69, "oxygen_bond_angstrom": 1.709, "share_of_its_oxygens_on_Si": 0.24, "share_of_its_oxygens_on_Hf": 0.48}}, "Si_O_Si_bridges": 43, "oxygens_on_one_Si": 10, "O_O_bonds": 0}, "structure_from_the_learned_potentials": {"cell_angstrom": [10.5, 10.5, 30.0], "elements": "O O O O O Si Si O Si Si Si Si O O O O O O Si O O O Si O Si Si O Si Si O O O O O O Si O O O O Si O O O O Si Si Si O O O Si Si Si O O O O O O O Si O O O Si O O Si Si O O Hf Hf O Hf Hf O Hf O O O O O Hf O O O O Hf O O Hf Hf Hf Hf Hf O Hf O O Hf Hf O O O O O O O O Hf O O Hf O Hf O O O O O Hf O O Hf O O O O O Hf O O O O Hf O Hf O O O Hf O O Mg O O O V O O O Mg V O O O O V V O O O O V O V O", "tags": "1110001010101101001111000100110001011100111010110101001111011100011100002121211222111211111221211111222121112222222222212111111221222111211212221111111111111111111111111", "positions_angstrom": [[9.315, 9.524, 13.511], [0.383, 8.996, 9.229], [0.419, 9.195, 15.617], [3.056, 2.138, 5.524], [9.836, 2.84, 7.817], [6.588, 8.017, 8.773], [2.047, 9.791, 15.539], [6.633, 6.939, 7.569], [1.89, 9.36, 9.916], [5.746, 5.693, 7.081], [6.049, 3.798, 11.495], [9.728, 3.36, 6.262], [7.22, 0.326, 12.46], [3.042, 2.718, 14.616], [7.892, 8.933, 8.619], [1.997, 1.997, 12.31], [4.562, 0.267, 6.691], [6.863, 2.815, 7.757], [7.622, 6.475, 11.111], [0.58, 1.902, 9.894], [6.803, 2.801, 12.58], [6.539, 7.324, 10.22], [1.737, 2.535, 6.358], [1.404, 1.349, 7.434], [3.181, 6.99, 6.937], [0.028, 5.881, 10.272], [0.522, 5.616, 8.766], [4.098, 9.515, 7.558], [8.819, 10.438, 12.261], [2.223, 0.254, 14.241], [2.936, 9.624, 8.709], [5.341, 8.984, 8.447], [10.031, 4.957, 6.387], [9.872, 1.22, 12.133], [1.696, 6.51, 6.536], [0.833, 1.311, 11.387], [2.982, 8.429, 10.745], [3.636, 5.75, 10.766], [3.284, 7.019, 8.571], [5.412, 4.876, 8.443], [2.994, 1.502, 13.504], [1.496, 10.373, 11.094], [7.095, 4.915, 11.058], [1.871, 3.975, 7.126], [4.81, 4.298, 12.433], [6.883, 3.196, 6.162], [0.585, 5.059, 12.955], [3.622, 5.39, 12.331], [3.531, 8.483, 6.435], [10.353, 3.986, 13.859], [0.426, 2.668, 5.402], [2.807, 6.957, 10.125], [5.512, 3.273, 8.557], [0.095, 1.511, 8.389], [9.046, 6.537, 10.262], [7.75, 6.974, 12.589], [0.101, 4.709, 11.376], [1.266, 6.848, 10.635], [6.562, 4.777, 6.032], [4.554, 1.242, 12.968], [8.936, 9.728, 10.812], [9.293, 9.539, 9.236], [9.449, 0.382, 8.291], [4.343, 6.039, 6.357], [8.344, 2.953, 5.554], [6.191, 1.372, 13.178], [5.566, 2.964, 10.164], [7.8, 3.744, 15.803], [0.892, 5.282, 7.227], [4.426, 1.811, 6.315], [4.299, 2.592, 7.738], [5.72, 2.302, 5.467], [7.452, 1.765, 24.168], [0.251, 3.043, 20.349], [2.2, 0.622, 24.588], [0.336, 7.945, 20.541], [3.952, 1.772, 24.168], [2.19, 10.469, 16.975], [9.454, 0.057, 19.075], [2.196, 5.875, 24.596], [0.449, 3.025, 22.589], [9.2, 8.315, 24.537], [5.704, 6.929, 20.803], [0.538, 9.172, 18.933], [4.179, 2.848, 20.486], [5.704, 0.621, 24.591], [2.256, 3.878, 20.799], [4.122, 4.152, 19.008], [3.938, 9.265, 18.917], [7.486, 3.068, 20.452], [0.796, 1.224, 19.59], [0.447, 5.55, 22.781], [3.947, 7.025, 24.165], [2.215, 10.394, 18.972], [9.2, 9.683, 23.059], [3.884, 7.991, 20.455], [7.49, 8.184, 20.449], [7.656, 9.719, 15.588], [5.664, 5.67, 19.261], [9.127, 7.02, 20.432], [9.197, 5.873, 24.598], [0.449, 1.768, 24.168], [5.701, 9.686, 23.062], [5.014, 3.511, 16.303], [5.699, 5.877, 24.595], [2.243, 9.352, 20.918], [5.574, 9.438, 20.905], [1.968, 6.726, 20.34], [7.452, 0.3, 22.77], [5.699, 3.063, 24.542], [9.2, 3.06, 24.551], [2.199, 9.689, 23.059], [2.196, 8.316, 24.531], [0.448, 8.276, 22.578], [7.45, 7.022, 24.168], [0.448, 0.303, 22.773], [9.199, 4.432, 23.076], [7.459, 3.023, 22.589], [5.696, 8.318, 24.537], [3.962, 6.607, 18.849], [3.95, 8.277, 22.579], [3.661, 1.257, 19.446], [2.305, 5.172, 19.019], [9.142, 4.141, 21.007], [9.519, 0.425, 17.058], [5.551, 0.062, 19.121], [9.337, 9.521, 20.948], [7.454, 8.272, 22.581], [3.948, 5.549, 22.782], [2.423, 4.058, 17.04], [3.953, 0.303, 22.775], [5.699, 4.437, 23.073], [2.201, 3.063, 24.543], [2.886, 8.403, 15.256], [8.935, 1.892, 19.787], [5.962, 1.725, 20.376], [0.448, 7.024, 24.165], [5.768, 4.274, 20.937], [7.149, 7.826, 16.757], [9.198, 0.616, 24.589], [7.52, 9.948, 19.315], [7.451, 5.549, 22.781], [2.196, 4.436, 23.072], [3.951, 3.025, 22.586], [3.672, 5.683, 15.426], [8.725, 3.154, 14.093], [0.749, 6.74, 17.328], [8.913, 7.104, 15.604], [7.007, 3.99, 18.628], [6.619, 4.067, 16.869], [4.079, 6.8, 13.096], [6.332, 5.729, 16.861], [6.956, 7.202, 18.678], [9.247, 7.522, 13.582], [9.256, 10.415, 15.419], [6.012, 9.366, 17.332], [2.259, 4.845, 12.942], [9.211, 1.353, 14.7], [4.523, 0.099, 15.618], [10.185, 7.752, 16.618], [3.436, 3.952, 15.772], [5.608, 7.64, 15.233], [9.014, 8.399, 17.684], [0.54, 4.298, 18.934], [6.032, 1.376, 17.508], [6.014, 0.342, 16.129], [6.531, 1.439, 14.748], [4.076, 7.228, 14.764], [0.344, 6.577, 13.349]]}, "structure_after_r2SCAN": {"cell_angstrom": [10.5, 10.5, 30.0], "elements": "O O O O O Si Si O Si Si Si Si O O O O O O Si O O O Si O Si Si O Si Si O O O O O O Si O O O O Si O O O O Si Si Si O O O Si Si Si O O O O O O O Si O O O Si O O Si Si O O Hf Hf O Hf Hf O Hf O O O O O Hf O O O O Hf O O Hf Hf Hf Hf Hf O Hf O O Hf Hf O O O O O O O O Hf O O Hf O Hf O O O O O Hf O O Hf O O O O O Hf O O O O Hf O Hf O O O Hf O O Mg O O O V O O O Mg V O O O O V V O O O O V O V O", "tags": "1110001010101101001111000100110001011100111010110101001111011100011100002121211222111211111221211111222121112222222222212111111221222111211212221111111111111111111111111", "positions_angstrom": [[9.433, 9.407, 13.436], [0.399, 8.918, 9.139], [0.57, 9.003, 15.507], [3.056, 2.138, 5.524], [9.836, 2.84, 7.817], [6.588, 8.017, 8.773], [2.177, 9.606, 15.449], [6.633, 6.939, 7.569], [1.878, 9.297, 9.874], [5.746, 5.693, 7.081], [6.101, 3.715, 11.472], [9.728, 3.36, 6.262], [7.298, 0.186, 12.394], [3.162, 2.542, 14.541], [7.892, 8.933, 8.619], [2.064, 1.868, 12.266], [4.562, 0.267, 6.691], [6.863, 2.815, 7.757], [7.626, 6.428, 11.104], [0.592, 1.888, 9.894], [6.864, 2.68, 12.514], [6.561, 7.299, 10.213], [1.737, 2.535, 6.358], [1.404, 1.349, 7.434], [3.181, 6.99, 6.937], [0.05, 5.813, 10.283], [0.522, 5.616, 8.766], [4.098, 9.515, 7.558], [8.897, 10.331, 12.206], [2.358, 0.067, 14.154], [2.936, 9.624, 8.709], [5.341, 8.984, 8.447], [10.031, 4.957, 6.387], [9.886, 1.165, 12.112], [1.696, 6.51, 6.536], [0.849, 1.25, 11.358], [2.972, 8.383, 10.731], [3.643, 5.674, 10.724], [3.284, 7.019, 8.571], [5.412, 4.876, 8.443], [3.087, 1.34, 13.42], [1.425, 10.283, 11.052], [7.116, 4.862, 11.054], [1.871, 3.975, 7.126], [4.866, 4.206, 12.417], [6.883, 3.196, 6.162], [0.653, 4.912, 12.923], [3.67, 5.28, 12.276], [3.531, 8.483, 6.435], [10.481, 3.794, 13.816], [0.426, 2.668, 5.402], [2.81, 6.907, 10.12], [5.512, 3.273, 8.557], [0.095, 1.511, 8.389], [9.07, 6.468, 10.298], [7.753, 6.914, 12.588], [0.152, 4.603, 11.344], [1.28, 6.784, 10.664], [6.562, 4.777, 6.032], [4.64, 1.082, 12.885], [9.03, 9.629, 10.772], [9.324, 9.499, 9.18], [9.449, 0.382, 8.291], [4.343, 6.039, 6.357], [8.344, 2.953, 5.554], [6.272, 1.234, 13.094], [5.578, 2.917, 10.149], [7.986, 3.536, 15.695], [0.892, 5.282, 7.227], [4.426, 1.811, 6.315], [4.299, 2.592, 7.738], [5.72, 2.302, 5.467], [7.67, 1.507, 24.054], [0.456, 2.799, 20.239], [2.418, 0.363, 24.474], [0.545, 7.713, 20.419], [4.17, 1.514, 24.054], [2.351, 10.291, 16.874], [9.662, -0.168, 18.967], [2.415, 5.617, 24.482], [0.667, 2.767, 22.475], [9.418, 8.057, 24.423], [5.911, 6.69, 20.693], [0.75, 8.929, 18.805], [4.408, 2.612, 20.375], [5.922, 0.363, 24.477], [2.476, 3.643, 20.698], [4.339, 3.91, 18.895], [4.138, 9.032, 18.806], [7.705, 2.85, 20.324], [0.997, 0.975, 19.511], [0.665, 5.292, 22.667], [4.165, 6.767, 24.052], [2.418, 10.167, 18.867], [9.418, 9.425, 22.945], [4.087, 7.76, 20.339], [7.707, 7.952, 20.329], [7.792, 9.557, 15.482], [5.862, 5.45, 19.148], [9.338, 6.788, 20.3], [9.415, 5.615, 24.484], [0.667, 1.51, 24.055], [5.919, 9.428, 22.949], [5.184, 3.314, 16.184], [5.917, 5.619, 24.481], [2.449, 9.115, 20.805], [5.776, 9.198, 20.793], [2.176, 6.493, 20.237], [7.67, 0.042, 22.656], [5.917, 2.805, 24.429], [9.418, 2.802, 24.437], [2.417, 9.431, 22.945], [2.414, 8.058, 24.418], [0.667, 8.018, 22.465], [7.668, 6.764, 24.054], [0.667, 0.045, 22.659], [9.417, 4.174, 22.962], [7.677, 2.765, 22.476], [5.914, 8.059, 24.424], [4.161, 6.373, 18.744], [4.168, 8.019, 22.465], [3.87, 1.024, 19.356], [2.519, 4.919, 18.944], [9.359, 3.901, 20.897], [9.681, 0.208, 16.981], [5.755, -0.156, 19.023], [9.556, 9.274, 20.835], [7.672, 8.014, 22.467], [4.166, 5.291, 22.668], [2.62, 3.841, 16.955], [4.171, 0.045, 22.661], [5.918, 4.179, 22.959], [2.419, 2.804, 24.429], [3.034, 8.223, 15.219], [9.144, 1.68, 19.645], [6.186, 1.504, 20.262], [0.666, 6.766, 24.051], [5.986, 4.042, 20.824], [7.316, 7.635, 16.651], [9.416, 0.358, 24.475], [7.727, 9.729, 19.227], [7.669, 5.291, 22.668], [2.415, 4.178, 22.958], [4.169, 2.767, 22.472], [3.841, 5.503, 15.352], [8.842, 2.952, 13.942], [0.89, 6.513, 17.202], [9.041, 6.937, 15.493], [7.208, 3.779, 18.502], [6.804, 3.86, 16.751], [4.151, 6.692, 13.036], [6.519, 5.521, 16.732], [7.138, 6.995, 18.563], [9.323, 7.413, 13.487], [9.397, 10.238, 15.329], [6.198, 9.179, 17.231], [2.329, 4.721, 12.909], [9.358, 1.196, 14.667], [4.684, -0.086, 15.531], [10.343, 7.542, 16.502], [3.61, 3.769, 15.674], [5.763, 7.473, 15.13], [9.19, 8.182, 17.59], [0.76, 4.049, 18.824], [6.207, 1.189, 17.424], [6.174, 0.168, 16.032], [6.66, 1.289, 14.656], [4.223, 7.064, 14.705], [0.391, 6.42, 13.334]]}, "run_times": ["melt and quench of 2 cells with the learned potential PET-MAD, 64 runs (169 atoms): 4,422 to 5,879 s each on 4 vCPUs (AMD EPYC).", "r²SCAN relaxation, 128 runs (169 atoms): 109 to 1,428 s each on 16 vCPUs (AMD EPYC, Intel Xeon).", "HSE06 single point, 4 runs (169 atoms): 686 to 1,022 s each on 16 vCPUs (AMD EPYC)."]}